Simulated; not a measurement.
{"title": "SiH₄(g) + H* → SiH₃* + H₂(g), at a surface C atom on H-covered 4H-SiC(000-1)", "sort": "exchange with a surface group", "process": "epitaxy on 4H-SiC from the vapour, or its doping, pretreatment or contamination", "equation": "SiH₄(g) + H* → SiH₃* + H₂(g)", "surface": "H-covered 4H-SiC(000-1): the face that ends in C. Each dangling bond bears H. The site is a surface C atom. In the equation, * marks a group on the surface.", "molecules": ["silane"], "series": [{"series": "exchange with a surface group, as the crystal changes (reaction: SiH₄(g) + H* → SiH₃* + H₂(g); face: (000-1); cover of the other sites: H)", "what_changes": "the crystal", "here": "4H-SiC, at a surface C atom"}, {"series": "exchange with a surface group, as the face changes (reaction: SiH₄(g) + H* → SiH₃* + H₂(g); crystal: 4H-SiC; cover of the other sites: H)", "what_changes": "the face", "here": "(000-1), at a surface C atom"}, {"series": "exchange with a surface group, as the reaction changes (crystal: 4H-SiC; face: (000-1); cover of the other sites: H; at a surface C atom)", "what_changes": "the reaction", "here": "SiH₄(g) + H* → SiH₃* + H₂(g)"}], "method": {"slab": "The slab has 8 atomic layers, and was built at the bulk's r²SCAN+rVV10 lattice constants. Its lowest two layers are held, as is the underside's ending of H. The top's reconstruction and cover were chosen, and weren't tested against others. For this record DFT relaxed all but the 36 held atoms of the slab's 120 (Si₄₈C₄₈H₂₄), in a periodic cell of 10.65 by 10.65 Å at 120° (0.98 nm²) that is 27.5 Å high. Any DFT that went into making the slab beforehand, as for its lattice constants, was done in our DFT code, another plane-wave PAW code.", "dft": "Plane-wave PAW DFT in VASP 6.6.1, with a cutoff of 500 eV, a 2×2 mesh of k-points shifted from Γ by 0.5 and 0.5 of a step, Gaussian smearing of 0.02 eV and a dipole correction. Each gas is one molecule in a box, at the same cutoff. The PAW datasets are VASP's C_GW_new, H_GW and Si, whose projectors are applied in real space on slabs. Structures were converged on r²SCAN+rVV10's own forces, to 0.03 eV/Å unless a doubt says otherwise, by our optimiser, in which a learned potential only chooses the next point. Each energy is then a single point from a fresh start, with its total moment held at a whole number. Where a closed shell on a slab had orbitals that polarise easily, or a narrow gap, a start with opposed moments was tried too, and a triplet if that won, if the gap was narrow or, in r²SCAN+rVV10, if one atom had filled and empty levels close together. A molecule with a small gap was tried at other total moments. Other methods began from r²SCAN+rVV10's moments, and on a slab kept an open shell's total. The lowest state is given, and that search can miss a lower one. The values in HSE06-D3(BJ), rev-vdW-DF2 and RPBE are such single points on r²SCAN+rVV10's structures, and not those methods' own minima or saddles. RPBE has no dispersion term, so can put a state that dispersion binds, as it does a large adsorbed molecule, far too high. Short launches in RPBE start each run, seed its spins, and print the charges of r²SCAN+rVV10's orbitals, which they then hold still. Their energies and forces, of which VASP can warn, aren't used.", "search": "Paths were searched with the potential PET-MAD (PET-MAD-S 1.6, learned from r²SCAN without spin), with D3(BJ) added. From 2 choices of reacting atoms it relaxed 106 poses with the bonds half made, tried to climb from 17 of them to saddles, and drove the bonds from 10 other starts, and found 22 paths, repeats included. The choices were of these sorts: the two bonds swap partners; the molecule's Si atom gives one of its own H atoms to the leaving group, and takes the surface's. 6 of the lowest paths were then tried in DFT. The record gives one that runs downhill from the gas if there is one, and otherwise the lowest, preferring those without side reactions. Each saddle has a negative curvature in DFT, and was followed down on both sides. A lower path, or another reaction altogether, may exist. Any barrier between the gas and the path's start wasn't searched for in DFT.", "clusters": "A value “on a cluster” is the slab's in HSE06-D3(BJ), plus the named method's less HSE06-D3(BJ)'s on CH14Si4, which is cut from each structure around the reacting atoms, with H on its 9 cut bonds. A gas is its own cluster. Those runs are PySCF's, all-electron and scalar-relativistic (X2C), with density fitting and no counterpoise correction. The functionals are in x2c-TZVPPall with added diffuse functions, and the VV10 and rVV10 terms are evaluated on densities that were converged without them. CCSD(T) is on restricted Hartree–Fock orbitals in x2c-TZVPPall, with a frozen core, and without the empty natural orbitals that MP2 and HSE06 hardly fill. MP2 adds those orbitals and the step to x2c-QZVPPall with diffuse functions, without extrapolating. Whatever the cluster leaves out, such as most of a molecule's binding by dispersion, stays the hybrid's. As a test of the cut, the change from r²SCAN+rVV10 to HSE06-D3(BJ) in the barrier differs by 0.06 eV between cluster and slab, or 2% of that value. In six other cases, ωB97M-V's values on a cluster lay a mean 0.07 eV (6%) from its values on the whole slab in our DFT code, mostly binding more, and 0.19 eV (25%) for one adsorption.", "zero_point_terms": "They are harmonic, from the vibrations of 10 atoms at and around the reacting bonds, with all the others held. Each is for r²SCAN+rVV10's own states, and needn't suit a method whose value is between others. DFT's are from central differences of 0.03 Å, which soften the turning of an X–H, so that a free H₂'s or HF's reads up to about 200i cm⁻¹. "}, "known_errors": ["This sort of step hasn't been checked against measurements. Where 17 of our saddles' energies from the gas were set against experiments, mostly for small molecules on silicon and metals, r²SCAN+rVV10 was off by 0.38 eV on average (70% of their mean size), and too low in 16. On the same structures the error was 0.30 eV (55%) in rev-vdW-DF2, 0.28 eV (51%) in RPBE. These checks, and any counts of repeated searches, are from calculations in our DFT code, another code. On our DFT code's structures for 81 cases, VASP's barriers and energies differed from that code's by a mean 0.016 eV in r²SCAN+rVV10 (1.4% of their mean size), by 0.009 eV or less in HSE06-D3(BJ) and RPBE (under 1%), and by 0.031 eV in rev-vdW-DF2 (3%). In the 38 quickest of 64 cases that were repeated whole, r²SCAN+rVV10's values differed by a median 0.013 eV (1%). But three of those searches ended with another path or site, and had values up to fourfold, or 1.5 eV, apart.", "In 94 random steps of this kind, a second search with two to four times the tries found a path more than 0.1 eV lower, or one with no barrier, in 6, where barriers averaged 1.0 eV. Six slower ones hadn't ended, and neither search can find a mechanism that wasn't among its routes.", "In our DFT code, a finer k-mesh moved barriers and reaction energies by under 0.01 eV on average (under 1%), and by 0.17 eV at most.", "Energies are electronic ones, extrapolated to no smearing, with no zero-point, thermal or entropy terms and no spin–orbit coupling. They hold for this slab and coverage, and the slab's size wasn't varied for this case."], "doubts": ["Some of these results are doubtful; see the notes after them."], "reacting_bonds": {"site_and_mechanism": "the molecule's Si atom gives one of its own H atoms to the leaving group, and takes the surface's", "bonds_to_form": ["Si121–C6", "Si121–H119", "H123–H122"], "bonds_to_break": ["Si121–H122", "Si121–H123", "C6–H119"]}, "outcome": "Two saddles were found on the path.", "values": [{"quantity": "barrier", "definition": "The energy of saddle 2 less that of the adsorbed complex. It's the path's largest rise from a minimum to a later saddle. The path itself starts 2.22 eV above the latter, and no barrier between those two was calculated.", "eV": {"r²SCAN+rVV10": 2.88, "CCSD(T) on a cluster": 3.0, "HSE06-D3(BJ)": 2.9, "rev-vdW-DF2": 2.66, "RPBE": 3.01, "ωB97M-V on a cluster": 3.06}, "agreement": "The slab's 3 methods with dispersion span 0.24 eV, or 8% of r²SCAN+rVV10's value.", "zero_point_term_to_add_eV": {"r²SCAN+rVV10": -0.25}}, {"quantity": "saddle's energy from the gas", "definition": "The energy of saddle 2 less that of the reactants apart. It's negative where the saddle lies below the gas's level.", "eV": {"r²SCAN+rVV10": 2.71, "CCSD(T) on a cluster": 2.79, "HSE06-D3(BJ)": 2.65, "rev-vdW-DF2": 2.48, "RPBE": 3.09, "ωB97M-V on a cluster": 2.84}, "agreement": "The slab's 3 methods with dispersion agree on the sign, and span 0.23 eV, or 8% of r²SCAN+rVV10's value. RPBE, without dispersion, has the same sign as r²SCAN+rVV10.", "zero_point_term_to_add_eV": {"r²SCAN+rVV10": -0.23}}, {"quantity": "reverse barrier", "definition": "The energy of saddle 2 less that of the path's end. It's the largest such rise on the way back from the path's end.", "eV": {"r²SCAN+rVV10": 2.95, "CCSD(T) on a cluster": 3.15, "HSE06-D3(BJ)": 3.03, "rev-vdW-DF2": 2.78, "RPBE": 2.8, "ωB97M-V on a cluster": 3.18}, "agreement": "The slab's 3 methods with dispersion span 0.25 eV, or 8% of r²SCAN+rVV10's value.", "zero_point_term_to_add_eV": {"r²SCAN+rVV10": -0.09}}, {"quantity": "largest rise", "definition": "Each method's own largest rise from one state to a later one, between the reactants and the products, among the states that it calculated. In r²SCAN+rVV10 it's from the adsorbed complex to saddle 2.", "eV": {"r²SCAN+rVV10": 2.88, "CCSD(T) on a cluster": 3.0, "HSE06-D3(BJ)": 2.9, "rev-vdW-DF2": 2.66, "RPBE": 3.09, "ωB97M-V on a cluster": 3.06}, "agreement": "The slab's 3 methods with dispersion span 0.24 eV, or 8% of r²SCAN+rVV10's value.", "zero_point_term_to_add_eV": {"r²SCAN+rVV10": -0.25}}, {"quantity": "adsorption energy", "definition": "The energy of the adsorbed complex less that of the reactants apart. It's negative where the gas binds, before it reacts. Only places near the reacting sites were searched.", "eV": {"r²SCAN+rVV10": -0.16, "CCSD(T) on a cluster": -0.21, "HSE06-D3(BJ)": -0.25, "rev-vdW-DF2": -0.18, "RPBE": 0.08, "ωB97M-V on a cluster": -0.22}, "agreement": "The slab's 3 methods with dispersion agree on the sign, and span 0.09 eV, or 56% of r²SCAN+rVV10's value. RPBE, without dispersion, has the opposite sign to r²SCAN+rVV10.", "zero_point_term_to_add_eV": {"r²SCAN+rVV10": 0.02}}, {"quantity": "reaction energy", "definition": "The energy of the products apart less that of the reactants apart. It's negative where the step releases energy. The surface after was relaxed from this path's end, and may not be in its lowest form.", "eV": {"r²SCAN+rVV10": -0.2, "CCSD(T) on a cluster": -0.3, "HSE06-D3(BJ)": -0.31, "rev-vdW-DF2": -0.24, "RPBE": 0.27, "ωB97M-V on a cluster": -0.29}, "agreement": "The slab's 3 methods with dispersion agree on the sign, and span 0.11 eV, or 55% of r²SCAN+rVV10's value. RPBE, without dispersion, has the opposite sign to r²SCAN+rVV10.", "zero_point_term_to_add_eV": {"r²SCAN+rVV10": -0.15}}, {"quantity": "reaction energy before anything leaves", "definition": "The energy of the path's end less that of the reactants apart.", "eV": {"r²SCAN+rVV10": -0.23, "CCSD(T) on a cluster": -0.36, "HSE06-D3(BJ)": -0.38, "rev-vdW-DF2": -0.3, "RPBE": 0.29, "ωB97M-V on a cluster": -0.35}, "agreement": "The slab's 3 methods with dispersion agree on the sign, and span 0.15 eV, or 65% of r²SCAN+rVV10's value. RPBE, without dispersion, has the opposite sign to r²SCAN+rVV10.", "zero_point_term_to_add_eV": {"r²SCAN+rVV10": -0.14}}, {"quantity": "desorption energy of what leaves", "definition": "The energy of the products apart less that of the path's end. It includes the surface's relaxation afterwards, and no barrier to it was searched for.", "eV": {"r²SCAN+rVV10": 0.04, "CCSD(T) on a cluster": 0.06, "HSE06-D3(BJ)": 0.06, "rev-vdW-DF2": 0.05, "RPBE": -0.01, "ωB97M-V on a cluster": 0.05}, "agreement": "The slab's 3 methods with dispersion agree on the sign, and span 0.02 eV.", "zero_point_term_to_add_eV": {"r²SCAN+rVV10": -0.01}}], "rate_constants": {"about": "log₁₀ of rates in s⁻¹ over one saddle at one site, by harmonic transition-state theory. Each takes its method's energies, and r²SCAN+rVV10's quantum vibrations of the atoms that the zero-point terms cover, with those under 50 cm⁻¹ raised to that. The spread is that of the methods with dispersion. It isn't the whole error, since tunnelling, other paths, anharmonic motion and the other atoms' entropy are left out. None is given where a barrier is too low for the theory, or from a molecule that the method binds by under 3kT. They haven't been checked against measurements, and aren't rates of growth or etching.", "tables": [{"of": "From the gas over saddle 2. It's for a free site and an ideal gas at 1 Torr, and holds while adsorbed molecules mostly desorb again. None is given where they would mostly fill the site.", "rates": [{"celsius": 1100, "log10_per_second": {"r²SCAN+rVV10": -1.3, "CCSD(T) on a cluster": -1.6, "HSE06-D3(BJ)": -1.1, "rev-vdW-DF2": -0.4, "RPBE": -2.7, "ωB97M-V on a cluster": -1.7}, "spread_in_decades": 1.3}, {"celsius": 1350, "log10_per_second": {"r²SCAN+rVV10": 0.4, "CCSD(T) on a cluster": 0.2, "HSE06-D3(BJ)": 0.6, "rev-vdW-DF2": 1.1, "RPBE": -0.8, "ωB97M-V on a cluster": 0.0}, "spread_in_decades": 1.1}, {"celsius": 1600, "log10_per_second": {"r²SCAN+rVV10": 1.6, "CCSD(T) on a cluster": 1.4, "HSE06-D3(BJ)": 1.8, "rev-vdW-DF2": 2.3, "RPBE": 0.6, "ωB97M-V on a cluster": 1.3}, "spread_in_decades": 1.0}]}]}, "notes": ["Where two minima follow each other on the path, the saddle between them wasn't located. They can differ in conformation or in bonding.", "HSE06-D3(BJ)'s exact exchange is on VASP's coarser grid (PRECFOCK = Fast). "], "states": {"about": "All of these are r²SCAN+rVV10's, unless a key names another method. An atom's number is its place in the cell, and a bonded neighbour is any atom within about 1.3 times the sum of the covalent radii, which at a saddle can be a mere contact. Energies count from the surface before the step, with any arriving gas far away. An imaginary wavenumber is from DFT's curvature along a direction that the optimiser's model gave, so its size is roughly a lower limit. Stiff vibrations are the harmonic ones above 1300 cm⁻¹, of the atoms around the reacting bonds alone. A slab's gap and edges are those of the whole thin slab at its k-points, surface states and underside included, so they aren't the material's own. Those points omit Γ, so they can overstate even the slab's gap, and serve only to compare states. Where a molecule has no bound empty level, its LUMO is a state of its box. The dipole is the whole cell's, and is positive where its positive end is on top. Bader's charges are from VASP's smooth valence density, in basins that critic2 found, and in tests lay up to 0.23 e from those of our DFT code (about 6% of Si's, and 10% of H's). ", "in_order": [{"state": "the surface before the step", "is": "a minimum", "lengths_Å": {"C6–H119": 1.1}, "stiff_vibrations_per_cm": [2989], "bonded_neighbours_Å": {"C6": "H119 1.10, Si20 1.87, Si17 1.87, Si16 1.87", "H119": "C6 1.10"}, "bader_charges_e": {"C6": -2.11, "H119": 0.03}, "gap_eV": {"r²SCAN+rVV10": 3.24, "HSE06-D3(BJ)": 3.81}, "band_edges_from_the_vacuum_eV": {"r²SCAN+rVV10": {"highest_filled": -4.18, "lowest_empty": -0.94}, "HSE06-D3(BJ)": {"highest_filled": -4.56, "lowest_empty": -0.75}}, "dipole_e_Å": 1.11}, {"state": "the arriving gas", "is": "a molecule of SiH₄", "lengths_Å": {"H123–H122": 2.42, "Si121–H122": 1.48, "Si121–H123": 1.48}, "stiff_vibrations_per_cm": [2233, 2243, 2243, 2244], "bonded_neighbours_Å": {"Si121": "H123 1.48, H124 1.48, H125 1.48, H122 1.48", "H122": "Si121 1.48", "H123": "Si121 1.48"}, "bader_charges_e": {"Si121": 2.61, "H122": -0.66, "H123": -0.65}, "homo_lumo_gap_eV": {"r²SCAN+rVV10": 8.75, "HSE06-D3(BJ)": 9.0}}, {"state": "the adsorbed complex", "is": "a minimum off the path, the lowest that was found with the gas whole, which may lie at another site", "energy_eV": -0.16, "lengths_Å": {"H123–H122": 2.42, "Si121–H122": 1.48, "Si121–H123": 1.48, "Si121–H119": 3.21, "Si121–H114": 3.23}, "stiff_vibrations_per_cm": [2225, 2235, 2236, 2239, 2999], "bonded_neighbours_Å": {"H114": "C8 1.10", "H119": "C6 1.10", "Si121": "H122 1.48, H123 1.48, H125 1.48, H124 1.48", "H122": "Si121 1.48", "H123": "Si121 1.48"}, "bader_charges_e": {"H114": 0.03, "H119": 0.02, "Si121": 2.59, "H122": -0.65, "H123": -0.65, "sum over the atoms from the gas": 0.0}, "gap_eV": {"r²SCAN+rVV10": 3.23, "HSE06-D3(BJ)": 3.81}, "dipole_e_Å": 1.11}, {"state": "the path's start", "is": "a minimum", "energy_eV": 2.06, "lengths_Å": {"Si121–C6": 3.99, "Si121–H119": 2.96, "H123–H122": 0.85, "Si121–H122": 1.69, "Si121–H123": 1.77, "C6–H119": 1.1}}, {"state": "saddle 1", "is": "a saddle", "energy_eV": 2.56, "lengths_Å": {"Si121–C6": 3.6, "Si121–H119": 2.57, "H123–H122": 0.75, "Si121–H122": 2.96, "Si121–H123": 2.9, "C6–H119": 1.11}, "angles_deg": {"H122–Si121–C6": 62, "H123–Si121–C6": 73, "H119–C6–Si121": 18, "H122–Si121–H119": 56, "H123–Si121–H119": 65, "C6–H119–Si121": 154, "Si121–H122–H123": 78, "Si121–H123–H122": 87}, "stiff_vibrations_per_cm": [2025, 2029, 2863, 4295], "bonded_neighbours_Å": {"C6": "H119 1.11, Si17 1.88, Si16 1.88, Si20 1.88", "H119": "C6 1.11", "Si121": "H125 1.52, H124 1.52", "H122": "H123 0.75", "H123": "H122 0.75"}, "bader_charges_e": {"C6": -2.07, "H119": -0.02, "Si121": 1.29, "H122": -0.02, "H123": 0.01}, "gap_eV": {"r²SCAN+rVV10": 0.78, "HSE06-D3(BJ)": 1.47}, "dipole_e_Å": 1.02}, {"state": "intermediate 1", "is": "a minimum", "energy_eV": 2.25, "lengths_Å": {"Si121–C6": 2.53, "Si121–H119": 1.84, "H123–H122": 0.74, "Si121–H122": 3.73, "Si121–H123": 3.74, "C6–H119": 1.13}}, {"state": "intermediate 2", "is": "a minimum", "energy_eV": 2.28, "lengths_Å": {"Si121–C6": 2.92, "Si121–H119": 1.85, "H123–H122": 0.74, "Si121–H122": 3.84, "Si121–H123": 3.95, "C6–H119": 1.15}}, {"state": "saddle 2", "is": "a saddle", "energy_eV": 2.71, "lengths_Å": {"Si121–C6": 2.27, "Si121–H119": 1.53, "H123–H122": 0.74, "Si121–H122": 4.0, "Si121–H123": 3.95, "C6–H119": 1.47}, "angles_deg": {"H122–Si121–C6": 106, "H123–Si121–C6": 105, "H119–C6–Si121": 42, "H122–Si121–H119": 86, "H123–Si121–H119": 91, "C6–H119–Si121": 98, "Si121–H122–H123": 81, "Si121–H123–H122": 89}, "imaginary_wavenumber_per_cm": 1079, "stiff_vibrations_per_cm": [2035, 2196, 2217, 4362], "bonded_neighbours_Å": {"C6": "Si16 1.89, Si20 1.89, Si17 1.90, Si121 2.27", "H119": "Si121 1.53", "Si121": "H124 1.49, H125 1.49, H119 1.53, C6 2.27", "H122": "H123 0.74", "H123": "H122 0.74"}, "bader_charges_e": {"C6": -2.25, "H119": -0.3, "Si121": 1.72, "H122": 0.0, "H123": 0.0}, "gap_eV": {"r²SCAN+rVV10": 3.1, "HSE06-D3(BJ)": 3.7}, "dipole_e_Å": 0.84}, {"state": "the path's end", "is": "a minimum", "energy_eV": -0.23, "lengths_Å": {"Si121–C6": 1.86, "Si121–H119": 1.49, "H123–H122": 0.74, "Si121–H122": 4.3, "Si121–H123": 3.94, "C6–H119": 2.79}, "stiff_vibrations_per_cm": [2186, 2188, 2195, 4357], "bonded_neighbours_Å": {"C6": "Si121 1.86, Si16 1.89, Si17 1.89, Si20 1.89", "H119": "Si121 1.49", "Si121": "H119 1.49, H124 1.49, H125 1.49, C6 1.86", "H122": "H123 0.74", "H123": "H122 0.74"}, "bader_charges_e": {"C6": -2.76, "H119": -0.66, "Si121": 2.64, "H122": -0.01, "H123": 0.01}, "gap_eV": {"r²SCAN+rVV10": 3.24, "HSE06-D3(BJ)": 3.81}, "dipole_e_Å": 0.91}, {"state": "the surface after the step", "is": "a minimum", "lengths_Å": {"Si121–C6": 1.86, "Si121–H119": 1.49, "C6–H119": 2.79}, "stiff_vibrations_per_cm": [2186, 2186, 2194], "bonded_neighbours_Å": {"C6": "Si121 1.86, Si17 1.89, Si20 1.89, Si16 1.89", "H119": "Si121 1.49", "Si121": "H125 1.49, H124 1.49, H119 1.49, C6 1.86"}, "bader_charges_e": {"C6": -2.76, "H119": -0.66, "Si121": 2.64}, "gap_eV": {"r²SCAN+rVV10": 3.24, "HSE06-D3(BJ)": 3.81}, "band_edges_from_the_vacuum_eV": {"r²SCAN+rVV10": {"highest_filled": -4.56, "lowest_empty": -1.32}, "HSE06-D3(BJ)": {"highest_filled": -4.96, "lowest_empty": -1.14}}, "dipole_e_Å": 0.91}, {"state": "the leaving gas", "is": "a molecule of H₂", "lengths_Å": {"H123–H122": 0.74}, "stiff_vibrations_per_cm": [4383], "bonded_neighbours_Å": {"H122": "H123 0.74", "H123": "H122 0.74"}, "bader_charges_e": {"H122": 0.0, "H123": 0.0}, "homo_lumo_gap_eV": {"r²SCAN+rVV10": 10.85, "HSE06-D3(BJ)": 11.46}}]}, "structures": {"about": "Positions in Å of the reacting groups and the atoms that hold them, with the vacuum along +z. The slab is periodic in its plane, so two bonded atoms may be printed a cell apart. The minima and saddles are r²SCAN+rVV10's.", "the path's start": "C6 3.55 3.08 15.64; Si16 4.44 1.54 15.04; Si17 1.77 3.08 15.05; Si20 4.44 4.61 15.04; H119 3.57 3.10 16.74; Si121 2.42 3.13 19.46; H122 2.51 1.75 18.50; H123 3.21 1.63 18.97; H124 3.87 3.49 19.20; H125 2.67 2.37 20.74", "saddle 1": "C6 3.55 3.07 15.64; Si16 4.44 1.53 15.05; Si17 1.77 3.08 15.05; Si20 4.44 4.62 15.05; H119 3.55 3.06 16.75; Si121 3.23 4.13 19.07; H122 2.58 1.32 18.43; H123 3.02 1.24 19.02; H124 4.61 4.53 18.56; H125 3.84 3.22 20.13", "saddle 2": "C6 3.54 3.06 15.69; Si16 4.45 1.53 15.05; Si17 1.76 3.08 15.03; Si20 4.44 4.62 15.09; H119 2.99 2.36 16.86; Si121 3.67 3.18 17.95; H122 5.28 -0.29 19.12; H123 5.90 0.10 19.00; H124 3.28 4.61 18.01; H125 5.15 3.11 17.98", "the path's end": "C6 3.55 3.07 15.70; Si16 4.44 1.54 15.05; Si17 1.77 3.07 15.05; Si20 4.44 4.61 15.05; H119 2.75 1.97 18.14; Si121 3.55 3.08 17.56; H122 4.97 -0.65 19.16; H123 5.42 -0.10 18.95; H124 2.98 4.34 18.12; H125 4.92 2.95 18.13"}, "notes_on_the_results": {"doubts": ["The path's start lies 2.22 eV above the adsorbed complex. No path up to it was converged, so a higher saddle may lie there. Or a much easier way may start from that complex.", "DFT gives saddle 2 a second imaginary vibration, of 210i cm⁻¹, so it may be no true transition state."]}, "run_times": ["relaxations with the learned potential PET-MAD and D3(BJ) (120 atoms): 32 s on 8 vCPUs (AMD EPYC).", "search for the step's paths with the learned potential PET-MAD and D3(BJ) (125 atoms): 3,787 s on 16 vCPUs (AMD EPYC).", "single points of a molecule or a capped cluster in HSE06-D3(BJ), ωB97M-V, r²SCAN+rVV10, in a triple-zeta basis, in PySCF, 8 runs (2 to 19 atoms): 6 to 133 s each on 8 vCPUs (AMD EPYC, Intel Xeon).", "CCSD(T) of a molecule or a capped cluster in a triple-zeta basis, with MP2 in a quadruple-zeta one, in PySCF, 8 runs (2 to 19 atoms): 5 to 214 s each on 8 vCPUs (AMD EPYC, Intel Xeon)."]}